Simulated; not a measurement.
{"formula": "Sr2TiSnO6", "space_group": "C2/m", "property": "Seebeck coefficient against doping and temperature", "of": {"carriers": "holes"}, "method": {"name": "Boltzmann equation at a constant relaxation time, on HSE06's bands with spin–orbit coupling, as our own script fitted them to its levels and r²SCAN's", "program": "The DFT code and BoltzTraP2 26.3.1", "known_error": "In our only tests with gaps over 1 eV in r²SCAN, on three oxides and TiCoSb, whose gaps reach 2.2 eV, it fell short of all 14 measured coefficients, typically by a third."}, "notes": ["BoltzTraP2 interpolated the bands from 361 k-points that symmetry leaves distinct, and misses further points near the edges by about 2 meV.", "Each mass is that of one parabolic band with as many holes and the same conductivity or Seebeck coefficient.", "The values without an axis are for grains of all orientations side by side. In so low a symmetry the axes are the conductivity's principal ones, which are found anew at each doping and temperature.", "While one sign of carrier conducts, the coefficient depends on how the relaxation time changes with energy, and not on its length. The second set of values has scattering in proportion to the density of states, which in doped crystals missed measurements by more, nearly always falling short, and sometimes had the wrong sign.", "Doping only moves the Fermi level in the static crystal's bands, which is crude at 10²¹ per cm³. Phonon drag and polarons are left out, and whether the crystal can be so doped or so heated isn't calculated.", "The remaining notes are on the crystal's structure and ground state.", "In a wide-gap oxide of Ti, V, Nb, Ta, Mo or W, the gap in r²SCAN is typically 0 to 15% below the measured edge of absorption, by our tests."], "caution": "Some of these results are doubtful; see the notes after them.", "values": {"net_doping_per_cm3": [1e+18, 1e+19, 1e+20, 1e+21], "seebeck_coefficient_microvolt_per_K": {"300 K": [687, 489, 294, 130], "600 K": [784, 586, 389, 200], "900 K": [834, 636, 438, 244]}, "seebeck_coefficient_with_scattering_by_density_of_states_microvolt_per_K": {"300 K": [631, 432, 236, 67], "600 K": [720, 522, 325, 143], "900 K": [776, 577, 380, 189]}, "seebeck_coefficient_by_axis_microvolt_per_K": {"best conducting": {"300 K": [677, 479, 283, 115], "600 K": [769, 571, 374, 186], "900 K": [822, 624, 426, 234]}, "second": {"300 K": [679, 481, 285, 119], "600 K": [771, 573, 375, 187], "900 K": [819, 621, 423, 229]}, "third": {"300 K": [879, 681, 478, 229], "600 K": [871, 672, 472, 261], "900 K": [888, 690, 491, 289]}}, "conductivity_over_relaxation_time_1e18_per_ohm_m_s": {"300 K": [0.017, 0.17, 1.6, 15], "600 K": [0.014, 0.14, 1.4, 13], "900 K": [0.012, 0.12, 1.2, 11]}, "conductivity_over_relaxation_time_by_axis_1e18_per_ohm_m_s": {"best conducting": {"300 K": [0.025, 0.25, 2.4, 21], "600 K": [0.019, 0.19, 1.8, 17], "900 K": [0.015, 0.15, 1.5, 14]}, "second": {"300 K": [0.023, 0.23, 2.2, 19], "600 K": [0.017, 0.17, 1.7, 16], "900 K": [0.014, 0.14, 1.4, 13]}, "third": {"300 K": [0.0024, 0.024, 0.26, 5.4], "600 K": [0.0059, 0.059, 0.61, 7.0], "900 K": [0.0069, 0.069, 0.69, 7.2]}}, "fermi_level_below_the_valence_band_top_eV": {"300 K": [-0.14, -0.08, -0.02, 0.06], "600 K": [-0.35, -0.23, -0.11, 0.03], "900 K": [-0.58, -0.4, -0.22, -0.03]}, "conductivity_mass_in_electron_masses": {"300 K": [1.7, 1.7, 1.7, 1.9], "600 K": [2.0, 2.0, 2.0, 2.1], "900 K": [2.4, 2.4, 2.4, 2.5]}, "seebeck_mass_in_electron_masses": {"300 K": [4.5, 4.5, 4.5, 5.0], "600 K": [4.8, 4.8, 4.8, 4.8], "900 K": [4.7, 4.7, 4.7, 4.6]}, "highest_power_factor_over_relaxation_time_1e10_W_per_m_K2_s": {"300 K": 26, "600 K": 52, "900 K": 67}, "doping_at_that_power_factor_per_cm3": {"300 K": 1e+21, "600 K": 1e+21, "900 K": 1e+21}, "seebeck_coefficient_at_that_power_factor_microvolt_per_K": {"300 K": 130, "600 K": 200, "900 K": 244}, "gap_of_these_bands_eV": 4.69}, "structure": {"cell": {"a": 9.726, "b": 5.62, "c": 5.651, "beta": 125.44}, "sites": [["Sr", "4i", 0.2502, 0, 0.7534], ["Ti", "2a", 0, 0, 0], ["Sn", "2d", 0, 0.5, 0.5], ["O", "4i", 0.2442, 0, 0.2974], ["O", "8j", 0.0279, 0.2447, 0.7839]], "relaxed_in": "r²SCAN", "starting_structure": "a calculated one from the Alexandria database"}, "ground_state": {"method": "r²SCAN", "program": "dft", "energy_above_hull_meV_per_atom": 8, "magnetic_order": "none"}, "notes_on_the_results": {"notes": ["The bands are r²SCAN's, corrected by a fit to HSE06's own levels at 63 k-points. Near the edges the fit misses a point that is left out of it by about 17 meV, on average.", "The bands have a gap of 4.69 eV, against a gap of 3.56 eV in r²SCAN with spin–orbit coupling.", "Within 0.3 eV of their top, the valence bands have maxima at the zone-boundary point k = (1, 0, 0) (one valley), at the zone-boundary point k = (0.5, 0.5, −0.5) (2 valleys, 0.07 eV lower), at Γ (one valley, 0.12 eV lower), at Γ (one valley, 0.23 eV lower) and further off at other points. Here k is in the reciprocal axes of the conventional cell. Near the conduction band's bottom the fit misses one of HSE06's own levels by 60 meV. Valleys with a barrier of under 15 meV between them count as one.", "The highest power factor is sought among the dopings of 10¹⁷ to 10²¹ per cm³ that give the coefficient the carriers' own sign, and leave the Fermi level within 0.5 eV of the gap. At 300, 600 and 900 K it is still rising at one of those limits."]}, "run_times": {"this_property": ["r²SCAN+SOC single point with band energies, 7 runs (10 atoms, 4×4×4 k-mesh): from 6 s (bands at 17 k-points) to 36 s (bands at 138 k-points) on 16 vCPUs, summing to 2.0 min.", "Gaussian-process model of a hybrid's correction to the bands, 4 runs: 2 to 3 s each on 4 vCPUs (AMD EPYC), summing to 9 s.", "HSE06+SOC single point with band energies, 3 runs (10 atoms, 48 k-points, light settings): from 38 s to 1.7 min (both of those: bands at 14 k-points) on 16 vCPUs, summing to 3.7 min.", "BoltzTraP2, band interpolation and Boltzmann transport (10 atoms, 12 bands, 361 irreducible k-points): 34 s on 4 vCPUs (AMD EPYC).", "BoltzTraP2, band interpolation and search for valleys (10 atoms, 12 bands, 361 irreducible k-points): 25 s on 4 vCPUs (AMD EPYC).", "Together these used 95 vCPU-minutes."]}}